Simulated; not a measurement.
{"formula": "BiNiB3O7", "space_group": "Aem2", "property": "Bader charges", "method": {"name": "r²SCAN+U (U = 2.4 eV on Ni), with Bader's analysis of the density", "program": "our DFT code", "known_error": "In our tests on over 100 crystals, our DFT code's and VASP's mean charges of an element differed by 0.01 e in the median, and by about 0.3 e at most, in perchlorates, where our DFT code's match a calculation with all the electrons."}, "notes": ["Sites are numbered by element in the order of the structure's list, and are given only where an element's atoms differ by 0.05 e or more.", "A Bader charge is not an oxidation state: in a salt it's usually smaller, and in an alloy it also counts how the atoms share the space.", "Our own script averages the atoms' charges, and gives any maximum of the density on a bond between two like atoms of a non-metal or metalloid to those atoms.", "The values leave out spin–orbit coupling.", "The remaining notes are on the crystal's structure and ground state.", "In our tests on oxides of divalent Mn or Ni, the gap in r²SCAN with a U was mostly too narrow, by up to 1.8 eV.", "With spin–orbit coupling a gap in r²SCAN+U is usually too narrow, so it needn't be nearer the real one than the gap without.", "r²SCAN+U can choose the wrong magnetic order, or give one to a crystal that really has none."], "caution": "The crystal's structure or ground state is in some doubt; see the notes after the results.", "values": {"mean_charges_e": {"Bi": 2.05, "Ni": 1.35, "B": 2.43, "O": -1.53}, "charges_of_unlike_sites_e": {"O1": -1.54, "O2": -1.45, "O3": -1.56, "O4": -1.56}, "mean_basin_volumes_Å3": {"Bi": 17.9, "Ni": 8.8, "B": 1.2, "O": 11.5}}, "structure": {"cell": {"a": 4.601, "b": 11.88, "c": 8.082}, "sites": [["Bi", "4c", 0.0448, 0.25, 0], ["Ni", "4a", 0, 0, 0.2003], ["B", "4b", 0.5, 0, 0.4455], ["B", "8d", 0.451, 0.1339, 0.6937], ["O", "4c", 0.3201, 0.25, 0.6858], ["O", "8d", 0.2417, 0.1389, 0.1899], ["O", "8d", 0.3114, 0.0729, 0.5497], ["O", "8d", 0.3224, 0.0767, 0.8427]], "relaxed_in": "r²SCAN+U (U = 2.4 eV on Ni)", "starting_structure": "a guess, made by putting other elements into another crystal's structure, and relaxing or resizing it with learned potentials"}, "ground_state": {"method": "r²SCAN+U", "program": "our DFT code", "energy_above_hull_meV_per_atom": 0, "magnetic_order": "antiferromagnetic"}, "notes_on_the_results": {"notes": ["The remaining notes are on the crystal's structure and ground state.", "The ground state's band edges weren't searched for again with spin–orbit coupling, so its gap with that may be too wide."]}, "run_times": {"this_property": ["Our DFT code, r²SCAN+U single point with Bader charges (48 atoms, 96 k-points, spin-polarised): 1.7 min on 16 vCPUs (AMD EPYC)."]}}